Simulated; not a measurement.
{"material": "ZrO2 with Ge on 6.25% of the cation sites and uncompensated vacancies on 1.56% of the O sites, stress-free", "series": ["ZrO2 with 2 Ge on cation sites and n uncompensated anion vacancies, in a cell of 32 formula units, stress-free: the number n changes", "Fluorite oxides with 2 Ge on cation sites and 1 uncompensated anion vacancy, in a cell of 32 formula units, stress-free: the host changes", "ZrO2 with 2 X on cation sites and 1 uncompensated anion vacancy, in a cell of 32 formula units, stress-free: the element X changes", "ZrO2 with n Ge on cation sites and 1 uncompensated anion vacancy, in a cell of 32 formula units, stress-free: the number n changes"], "method": "Plane-wave PAW DFT in our DFT code, with static nuclei, in a neutral periodic cell of 32 formula units, Zr30Ge2O63. Structures were searched with the learned potential PET-MAD, which also proposed the steps, and relaxed on r²SCAN+rVV10's forces at the k-point (¼, ¼, ¼). Values in r²SCAN, PBEsol and LDA are each relaxed again in that functional, on its own lattice, and HSE06's are single points on the r²SCAN+rVV10 structures. Energies, gaps and charges are taken on four k-points that include Γ, after a search for lower electronic states, which also tries spin in the main method, and in the others if the gap is narrow. A gap is between the last filled and the first empty level there, a defect's included. The smooth cutoff is centred at 570 eV, or 510 eV in HSE06. The cell's edges are free and its angles held, but for the monoclinic phase's own. The polar phase's long axis is a, its polar and spacer layers alternate along b, and its polar axis is c. Space groups are those of the pure oxides. Each phase was tested for a plateau by relaxing its atoms further, towards 0.001 eV/Å, and then its cell if they moved, and any fall of over 0.5 meV per formula unit was kept. The cations are in one fixed quasi-random arrangement. Coordinations are Hoppe's effective ones, with their weighted bond lengths. Uncompensated vacancies were put in one at a time, and r²SCAN+rVV10 tried each on every distinct site of each stress-free phase. The search for the tetragonal phase leans against forms in which Hf and Zr lose their eighth bond, and of two searches for a sevenfold phase, one that keeps it whole is preferred to one that half collapses. Two cells' levels are lined up by the mean electrostatic potential at their O atoms. There is no vibrational, surface or interface energy.", "known_errors": ["The checks against measurements give mean differences, for r²SCAN+rVV10 unless another method is named. Our marks were set beforehand. A value's is in brackets, and changes between compositions or stresses have to be within 50% of their size, with 80% going the right way.", "The polar phase's lattice constants, against measured ones of HfO2 with Ce, Y or Zr and of ZrO2: 0.6% off on 16 values (mark 1%). This met our marks.", "The HSE06 gap, against a film of Hf0.5Zr0.5O2: 6% too high on 1 value (mark 10%). This met our marks.", "The tetragonal phase's energy over the monoclinic's at 0 K, against the heats of that change in hot HfO2 and ZrO2: 28% too high on 2 values (mark 30%); the change is 98% off. This missed our marks.", "Whether the dopants with which one lab found a high remanent polarisation (Y, La, Sr, Ba, Nd, Sm and Er) favour polar over monoclinic HfO2, at 6.25%, more than those with a low one (Al, Ga, In, Mg, Co and Ni): 42 of 42 pairs go the right way. This met our marks. The order within either group wasn't tested.", "Which way HfO2's phases move with more Y, Sr, Ba, Mg or Ce, against experiment: 5 of 6 go the right way. This met our marks. The wrong one is Mg's.", "Other dopants weren't checked, nor the effects of vacancies or strain.", "VASP's r²SCAN+rVV10 differs by 6% on 23 energies (of 36 meV per formula unit on average).", "In undoped crystals, on 33 energies (of 47 meV per formula unit on average), the differences from the RPA are 6% for r²SCAN+rVV10, 33% for r²SCAN, 13% for PBEsol, 35% for LDA and 50% for HSE06.", "A doped cell's stress-free phases are searched twice, the second time harder. So a lower form may remain.", "Another quasi-random arrangement of the dopants changed 84 energies between phases by 24% on average, and 28 meV per formula unit at most."], "energy_over_the_polar_phase_meV_per_formula_unit": {"monoclinic (P2₁/c)": {"r²SCAN+rVV10": -29.5, "r²SCAN": -44.3, "PBEsol": -47.2, "LDA": -35.5, "HSE06": -56.6, "methods_agree_on_the_sign": "yes"}, "antipolar orthorhombic (Pbca)": {"r²SCAN+rVV10": -4.6, "r²SCAN": 0.8, "PBEsol": -4.0, "LDA": -7.9, "HSE06": 4.4, "methods_agree_on_the_sign": "no"}, "tetragonal (P4₂/nmc)": {"r²SCAN+rVV10": -19.0, "r²SCAN": -13.9, "PBEsol": -13.6, "LDA": -29.6, "HSE06": -11.9, "methods_agree_on_the_sign": "yes"}}, "lowest_of_these": {"r²SCAN+rVV10": "monoclinic", "r²SCAN": "monoclinic", "PBEsol": "monoclinic", "LDA": "monoclinic", "HSE06": "monoclinic"}, "changes": {"from": "ZrO2 with Ge on 6.25% of the cation sites, stress-free", "the monoclinic (P2₁/c) phase's energy over the polar phase's, in meV per formula unit": {"r²SCAN+rVV10": -1.3, "r²SCAN": -1.9, "PBEsol": -1.3, "LDA": -0.8, "HSE06": -0.8, "methods_agree_on_the_sign": "too close to tell"}, "the antipolar orthorhombic (Pbca) phase's energy over the polar phase's, in meV per formula unit": {"r²SCAN+rVV10": -18.1, "r²SCAN": -21.1, "PBEsol": -16.7, "LDA": -14.4, "HSE06": -22.8, "methods_agree_on_the_sign": "yes"}, "the tetragonal (P4₂/nmc) phase's energy over the polar phase's, in meV per formula unit": {"r²SCAN+rVV10": 0.9, "r²SCAN": 1.0, "PBEsol": 1.9, "LDA": 3.6, "HSE06": 1.6, "methods_agree_on_the_sign": "too close to tell"}, "the polar phase's gap, in eV": {"r²SCAN+rVV10": -1.37, "r²SCAN": -1.35, "PBEsol": -1.17, "LDA": -1.25, "HSE06": -1.76, "methods_agree_on_the_sign": "yes"}, "the polar phase's last filled and first empty levels, in eV": {"HSE06": [1.45, -0.31]}}, "phases": {"polar orthorhombic (Pca2₁)": {"search": "The last vacancy had 64 distinct sites, and r²SCAN+rVV10 refined 6.", "r²SCAN+rVV10": {"a_b_c_A": [5.286, 5.048, 5.087], "volume_per_cation_site_A3": 33.94, "by_element": {"Ge": {"coordination": 4.1, "bond_A": 1.947, "bader_charge_e": 1.92}, "Zr": {"coordination": 6.5, "bond_A": 2.137, "bader_charge_e": 2.69}, "O": {"coordination": 3.2, "bond_A": 2.123, "bader_charge_e": -1.34}}, "mean_anion_shifts_from_fluorite_A": {"tetragonal_along_a": 0.366, "polar_along_c": 0.243, "antipolar_along_c": 0.265}, "rms_shift_from_the_pure_phase_A": 0.14}, "r²SCAN": {"a_b_c_A": [5.304, 5.06, 5.102]}, "PBEsol": {"a_b_c_A": [5.271, 5.039, 5.075]}, "LDA": {"a_b_c_A": [5.223, 5.004, 5.035]}, "gap_eV": {"r²SCAN+rVV10": 2.94, "r²SCAN": 2.99, "PBEsol": 2.49, "LDA": 2.42, "HSE06": 3.68}, "lowest_sites_found": [{"what": "anion vacancy", "bonded_sites": ["Ge", "Zr", "Zr"], "nearest_dopant_A": 2.0}]}, "monoclinic (P2₁/c)": {"search": "The last vacancy had 64 distinct sites, and r²SCAN+rVV10 refined 6.", "r²SCAN+rVV10": {"a_b_c_A": [5.317, 5.123, 5.205], "angles_deg": [90.0, 90.0, 98.8], "volume_per_cation_site_A3": 35.02, "by_element": {"Ge": {"coordination": 4.3, "bond_A": 1.942, "bader_charge_e": 1.95}, "Zr": {"coordination": 6.6, "bond_A": 2.134, "bader_charge_e": 2.68}, "O": {"coordination": 3.3, "bond_A": 2.123, "bader_charge_e": -1.34}}}, "r²SCAN": {"a_b_c_A": [5.347, 5.144, 5.205], "angles_deg": [90.0, 90.0, 99.0]}, "PBEsol": {"a_b_c_A": [5.308, 5.118, 5.195], "angles_deg": [90.0, 90.0, 99.2]}, "LDA": {"a_b_c_A": [5.254, 5.076, 5.163], "angles_deg": [90.0, 90.0, 99.1]}, "gap_eV": {"r²SCAN+rVV10": 2.8, "r²SCAN": 2.84, "PBEsol": 2.37, "LDA": 2.31, "HSE06": 3.54}, "last_filled_and_first_empty_levels'_shifts_from_the_polar_phase_eV": {"HSE06": [0.14, 0.0]}, "lowest_sites_found": [{"what": "anion vacancy", "bonded_sites": ["Ge", "Zr", "Zr"], "nearest_dopant_A": 2.1}]}, "antipolar orthorhombic (Pbca)": {"search": "The last vacancy had 32 distinct sites, and r²SCAN+rVV10 refined 6.", "r²SCAN+rVV10": {"a_b_c_A": [5.248, 5.029, 5.085], "volume_per_cation_site_A3": 33.56, "by_element": {"Ge": {"coordination": 4.4, "bond_A": 1.968, "bader_charge_e": 1.93}, "Zr": {"coordination": 6.7, "bond_A": 2.144, "bader_charge_e": 2.69}, "O": {"coordination": 3.3, "bond_A": 2.13, "bader_charge_e": -1.34}}}, "r²SCAN": {"a_b_c_A": [5.259, 5.044, 5.099]}, "PBEsol": {"a_b_c_A": [5.237, 5.02, 5.075]}, "LDA": {"a_b_c_A": [5.198, 4.983, 5.034]}, "gap_eV": {"r²SCAN+rVV10": 3.02, "r²SCAN": 3.03, "PBEsol": 2.62, "LDA": 2.6, "HSE06": 3.8}, "last_filled_and_first_empty_levels'_shifts_from_the_polar_phase_eV": {"HSE06": [0.02, 0.13]}, "lowest_sites_found": [{"what": "anion vacancy", "bonded_sites": ["Ge", "Zr", "Zr"], "nearest_dopant_A": 2.0}]}, "tetragonal (P4₂/nmc)": {"search": "The last vacancy had 32 distinct sites, and r²SCAN+rVV10 refined 6.", "r²SCAN+rVV10": {"a_b_c_A": [5.2, 5.076, 5.078], "volume_per_cation_site_A3": 33.52, "by_element": {"Ge": {"coordination": 3.5, "bond_A": 1.872, "bader_charge_e": 1.92}, "Zr": {"coordination": 6.5, "bond_A": 2.143, "bader_charge_e": 2.69}, "O": {"coordination": 3.1, "bond_A": 2.119, "bader_charge_e": -1.34}}, "rms_shift_from_the_pure_phase_A": 0.19, "share_of_Hf_and_Zr_with_eight_bonds_of_those_that_vacancies_allow": 0.91}, "r²SCAN": {"a_b_c_A": [5.226, 5.088, 5.089]}, "PBEsol": {"a_b_c_A": [5.176, 5.065, 5.068]}, "LDA": {"a_b_c_A": [5.105, 5.026, 5.035]}, "gap_eV": {"r²SCAN+rVV10": 3.16, "r²SCAN": 3.16, "PBEsol": 2.81, "LDA": 2.73, "HSE06": 3.95}, "last_filled_and_first_empty_levels'_shifts_from_the_polar_phase_eV": {"HSE06": [0.24, 0.51]}, "lowest_sites_found": [{"what": "anion vacancy", "bonded_sites": ["Ge", "Zr", "Zr", "Zr"], "nearest_dopant_A": 2.1}]}, "non-polar orthorhombic (Pbcn)": {"not_found": "The Pbcn phase wasn't found with fewer vacancies, so there was no cell to put these in."}}, "r²SCAN+rVV10_structure_of_the_polar_phase": {"cell_A": [[10.573, 0.0, 0.0], [0.0, 10.095, 0.0], [0.0, 0.0, 10.174]], "fractional_positions": {"Ge": "0.0230 0.9926 0.0087; 0.2396 0.4910 0.2832", "Zr": "0.0150 0.0090 0.4979; 0.9883 0.2425 0.2419; 0.9788 0.2430 0.7541; 0.0169 0.5134 0.0018; 0.0119 0.5073 0.4982; 0.9887 0.7402 0.2440; 0.9838 0.7450 0.7473; 0.2382 0.0156 0.2515; 0.2297 0.0005 0.7548; 0.2555 0.2410 0.9904; 0.2660 0.2366 0.5080; 0.2293 0.5114 0.7430; 0.2649 0.7403 0.0012; 0.2644 0.7400 0.4924; 0.5082 0.0105 0.0041; 0.5157 0.0068 0.5013; 0.5019 0.2431 0.2608; 0.4826 0.2463 0.7518; 0.5118 0.5146 0.9951; 0.5158 0.5108 0.4965; 0.4870 0.7432 0.2472; 0.4804 0.7422 0.7458; 0.7405 0.0058 0.2461; 0.7301 0.0091 0.7494; 0.7620 0.2453 0.9955; 0.7695 0.2416 0.4970; 0.7363 0.5084 0.2459; 0.7346 0.5117 0.7489; 0.7631 0.7486 0.9990; 0.7667 0.7426 0.4969", "O": "0.1516 0.1634 0.1402; 0.1168 0.1478 0.3832; 0.1364 0.1440 0.6378; 0.0906 0.1285 0.8941; 0.0576 0.4114 0.1739; 0.1853 0.4098 0.4443; 0.0629 0.4109 0.6775; 0.1759 0.4057 0.9208; 0.1222 0.6654 0.1135; 0.1219 0.6312 0.3638; 0.1306 0.6477 0.6176; 0.1144 0.6441 0.8675; 0.0659 0.9235 0.1722; 0.1809 0.9065 0.4189; 0.0659 0.9091 0.6742; 0.1738 0.9100 0.9347; 0.3904 0.1404 0.1274; 0.3699 0.1072 0.3770; 0.3865 0.1065 0.6279; 0.3513 0.1110 0.8759; 0.4292 0.3421 0.4268; 0.3157 0.3411 0.6827; 0.4236 0.3463 0.9346; 0.3966 0.6290 0.1124; 0.3682 0.6068 0.3713; 0.3816 0.6066 0.6202; 0.3618 0.6078 0.8694; 0.3247 0.8600 0.1681; 0.4320 0.8417 0.4267; 0.3124 0.8414 0.6719; 0.4245 0.8530 0.9143; 0.6430 0.1419 0.1273; 0.6209 0.1405 0.3773; 0.6351 0.1465 0.6260; 0.5992 0.1436 0.8797; 0.5572 0.4124 0.1762; 0.6775 0.4040 0.4205; 0.5650 0.4121 0.6776; 0.6775 0.4118 0.9238; 0.6393 0.6440 0.1228; 0.6179 0.6436 0.3719; 0.6345 0.6437 0.6214; 0.6120 0.6499 0.8722; 0.5691 0.9113 0.1764; 0.6841 0.9086 0.4247; 0.5651 0.9074 0.6739; 0.6764 0.9134 0.9290; 0.9035 0.1027 0.0998; 0.8686 0.1057 0.3655; 0.8865 0.1094 0.6178; 0.8413 0.1298 0.8566; 0.8127 0.3345 0.1786; 0.9326 0.3418 0.4230; 0.8168 0.3481 0.6692; 0.9245 0.3539 0.9227; 0.8817 0.6062 0.1239; 0.8666 0.6068 0.3721; 0.8841 0.6097 0.6239; 0.8626 0.6215 0.8740; 0.8203 0.8401 0.1774; 0.9364 0.8400 0.4264; 0.8161 0.8443 0.6759; 0.9309 0.8649 0.9287"}}, "run_times": ["one phase's search with PET-MAD, and its r²SCAN+rVV10 relaxations in our DFT code, 5 runs (96 atoms): 198 to 346 s each on 4 vCPUs (AMD EPYC).", "one phase's search with PET-MAD, and its r²SCAN+rVV10 relaxations in our DFT code, 5 runs (96 atoms): 180 to 361 s each on 8 vCPUs (AMD EPYC).", "r²SCAN+rVV10 single points in our DFT code with a vacancy on each distinct site, and relaxations with steps from PET-MAD, 4 runs (95 atoms): 963 to 1,592 s each on 8 vCPUs (AMD EPYC).", "tighter r²SCAN+rVV10 relaxations of the phases in our DFT code, 4 runs (95 atoms): 69 to 219 s each on 8 vCPUs (AMD EPYC, Intel Xeon).", "r²SCAN+rVV10 single points in our DFT code, with a search for lower electronic states and Bader charges (95 atoms): 871 s on 8 vCPUs (AMD EPYC).", "the phases, bands and saddle relaxed again in r²SCAN, in our DFT code, with steps from PET-MAD (95 atoms): 1,190 s on 8 vCPUs (AMD EPYC).", "tighter r²SCAN relaxations of the phases in our DFT code (95 atoms): 175 s on 8 vCPUs (AMD EPYC).", "r²SCAN single points in our DFT code, with a search for lower electronic states (95 atoms): 435 s on 8 vCPUs (AMD EPYC).", "the phases, bands and saddle relaxed again in PBEsol, in our DFT code, with steps from PET-MAD (95 atoms): 1,840 s on 8 vCPUs (AMD EPYC).", "tighter PBEsol relaxations of the phases in our DFT code (95 atoms): 126 s on 8 vCPUs (AMD EPYC).", "PBEsol single points in our DFT code, with a search for lower electronic states (95 atoms): 116 s on 8 vCPUs (AMD EPYC).", "the phases, bands and saddle relaxed again in LDA, in our DFT code, with steps from PET-MAD (95 atoms): 1,271 s on 8 vCPUs (AMD EPYC).", "tighter LDA relaxations of the phases in our DFT code (95 atoms): 101 s on 8 vCPUs (AMD EPYC).", "LDA single points in our DFT code, with a search for lower electronic states (95 atoms): 108 s on 8 vCPUs (AMD EPYC).", "HSE06 single points in our DFT code, with a search for lower electronic states, 2 runs (95 atoms): 11 to 57 s each on one H100."]}